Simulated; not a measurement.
{"formula": "Ba3YPtRuO9", "space_group": "C2/m", "property": "magnetic ordering temperature, exchange couplings and magnons", "method": {"name": "r²SCAN linear response, with a classical Monte Carlo", "program": "The DFT code and UppASD 6.0.2", "known_error": "On insulators it came within a fifth of the measured ordering temperature for 10 of 16 in our first test, but within a quarter for only 3 of 11 in a second, where it gave 0.5 to 5 times the measured one."}, "notes": ["These values belong to the calculated collinear order, which may well not be the real one, and another order would have others.", "The spins are turned slightly, with all the electrons free to relax, and the energy is mapped on E = −Σ J e·e over pairs of unit vectors, so a positive J favours parallel spins.", "The response is on a k-mesh of 36 points, with 612 empty bands and a smearing of 0.05 eV.", "The model leaves out anisotropy, which can hold a collinear order against a small gain.", "The Curie–Weiss temperature is much rougher than an ordering temperature, and can have the wrong sign where couplings compete.", "A coupling's neighbours are the number of such pairs that an atom of its first site has, on average.", "With the same couplings, quantum spins S would have mean-field and Curie–Weiss temperatures (S + 1)/S times as large as these classical ones.", "An element's sites are numbered as they come in the structure.", "The values leave out spin–orbit coupling.", "The remaining notes are on the crystal's structure and ground state.", "With spin–orbit coupling a gap in r²SCAN is usually too narrow, so it needn't be nearer the real one than the gap without.", "The magnetic orders were compared without spin–orbit coupling, which is strong on Ru, and can change which is lowest.", "r²SCAN can choose the wrong magnetic order, or give one to a crystal that really has none."], "caution": "Some of these results are doubtful; see the notes after them.", "structure": {"cell": {"a": 10.204, "b": 5.895, "c": 14.769, "beta": 91.3}, "sites": [["Ba", "4i", 0.0027, 0, 0.242], ["Ba", "4i", 0.3303, 0, 0.3988], ["Ba", "4i", 0.3365, 0, 0.0847], ["Y", "2a", 0, 0, 0], ["Y", "2c", 0, 0, 0.5], ["Pt", "4i", 0.3282, 0, 0.8365], ["Ru", "4i", 0.3394, 0, 0.656], ["O", "4i", 0.1658, 0, 0.9079], ["O", "4i", 0.1904, 0, 0.5752], ["O", "4i", 0.4841, 0, 0.7517], ["O", "8j", 0.075, 0.2634, 0.4088], ["O", "8j", 0.096, 0.2622, 0.0834], ["O", "8j", 0.2424, 0.2746, 0.2592]], "relaxed_in": "r²SCAN", "starting_structure": "a calculated one from the Materials Project"}, "values": {"neel_temperature_K": null, "mean_field_temperature_K": null, "curie_weiss_temperature_K": -177, "model_keeps_the_order": false, "magnon_bandwidth_meV": null, "mean_spins_with_what_they_induce_μB": {"Ru": 2.91}, "chief_couplings": [{"pair": "Ru–Ru", "distance_Å": 5.72, "neighbours": 1, "spins": "parallel", "J_meV": -9.7}, {"pair": "Ru–Ru", "distance_Å": 5.73, "neighbours": 2, "spins": "opposed", "J_meV": -9.7}, {"pair": "Ru–Ru", "distance_Å": 5.89, "neighbours": 6, "spins": "67% opposed", "J_meV": -2.9}, {"pair": "Ru–Ru", "distance_Å": 8.21, "neighbours": 2, "spins": "parallel", "J_meV": 0.27}]}, "ground_state": {"method": "r²SCAN", "program": "dft", "energy_above_hull_meV_per_atom": 8, "magnetic_order": "antiferromagnetic"}, "notes_on_the_results": {"notes": ["In this calculation it is an insulator. The moments on O4 (0.14 μB) and O2 (0.14 μB) count as induced, and not as spins.", "All of one atom's couplings add up to: Ru +14.8 meV. In such a sum each counts as positive where it favours this order. The model fades them out between 7 and 14 Å, and each sum is of the faded ones, though the chief couplings are given whole. In the model, parallel spins lie 30 meV per spin above this order, with the structure held.", "Cooled in UppASD, the model ends in a spiral or canted state, 1.5 meV per spin below this order. That gain is 16.6% of the cooled state's energy. In that state the Ru–Ru pairs at 5.72 Å that are parallel in this order have a mean cosine of −0.96, and the Ru–Ru pairs at 5.73 Å that are opposed in this order have a mean cosine of −0.30.", "In a classical Monte Carlo (UppASD) the cooled state orders at 7.7 K, against 69 K in mean field. Since that state isn't the collinear order that was calculated, neither of its temperatures is given as a value. Couplings from small turns may not hold so far from the calculated order, so they suggest only that turning some spins would lower it. In one direction its order has next to no stiffness, since its layers or chains are hardly coupled or since couplings cancel, and a lone layer or chain of such spins never quite orders. So the Monte Carlo's figure is only an estimate: the temperature at which the order spreads across the finite sample that was simulated, or across one of its layers. Whether and where the real crystal orders would depend on its anisotropy and on quantum fluctuations, which are left out.", "The remaining notes are on the crystal's structure and ground state.", "The crystal's relaxation began in space group P-3m1 with 30 atoms in the primitive cell, and didn't keep that symmetry.", "The ground state's band edges weren't searched for again with spin–orbit coupling, so its gap with that may be too wide.", "Without a U, the gap in r²SCAN of a compound with moments on an open d shell can be several times too narrow."]}, "run_times": {"this_property": ["r²SCAN single point (60 atoms, 24 k-points, spin-polarised, light settings): 32 s on 16 vCPUs (AMD EPYC).", "r²SCAN single point with exchange couplings (60 atoms, 36 k-points, spin-polarised): 19 min on 32 vCPUs (AMD EPYC).", "UppASD, classical Heisenberg Monte Carlo temperature scan with the model's ground state (4 spins and 96 couplings per cell, supercells of some thousands of spins): 40 s on 16 vCPUs (AMD EPYC).", "Together these used 10 vCPU-hours."]}}